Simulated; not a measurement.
{"formula": "Sc6Rh5Ag", "space_group": "Immm", "property": "optical response and colour of a metal", "method": {"name": "r²SCAN", "program": "dft", "known_error": "In our tests on 21 metals, its reflectance near 633 nm missed the measured one by 4 percentage points in the median, but by 19 to 28 in copper, TiN and AuAl₂, and in an earlier test by 38 in VN."}, "notes": ["The spectrum is that of independent particles, without local fields or spin–orbit coupling. The free electrons' damping isn't calculated, but taken as 0.1 eV. The transitions between bands are smeared by 0.1 eV, and their lifetimes, which would smooth peaks and dips, are left out.", "A reflectance is a flat surface's at normal incidence, and the colour is that of its mirror reflection in daylight. They and ε are means over polarisations. The film is free-standing and has that mean ε, and the sunlight is AM1.5G. The sphere is far smaller than the wavelength, and a value for a range is a mean over photon energy. The dip is the lowest clear local minimum from 390 to 750 nm, and its place is only rough.", "The lowest plasmon is taken as the first energy at which ε₁ rises through zero with an ε₂ under 2, or under 5 if that zero is sharp. The strongest peak of energy loss can lie far higher. Over 8 eV ε₁ often grazes zero, so the plasmon can be many eV wide, and another zero could have counted. Its energy hasn't been tested against measurement."], "structure": {"cell": {"a": 4.608, "b": 6.425, "c": 13.829}, "sites": [["Sc", "4g", 0, 0.2415, 0], ["Sc", "8l", 0, 0.2537, 0.3295], ["Rh", "2b", 0, 0.5, 0.5], ["Rh", "4i", 0, 0, 0.1658], ["Rh", "4j", 0.5, 0, 0.3338], ["Ag", "2c", 0.5, 0.5, 0]], "relaxed_in": "r²SCAN", "starting_structure": "a calculated one from the Alexandria database"}, "values": {"unscreened_plasma_energy_of_free_electrons_eV": 4.25, "least_unscreened_plasma_energy_over_polarisations_eV": 3.5, "polarisation_of_plasmon_and_onset": "along c", "lowest_plasmon_eV": 11.07, "interband_onset_eV": null, "reflectance_percent": {"450 nm": 30, "550 nm": 43, "633 nm": 56, "650 nm": 57}, "permittivity_at_633_nm": {"ε1": -5.1, "ε2": 10}, "dip_in_reflectance": {"wavelength_nm": 430, "reflectance_percent": 29}, "interband_ε2": {"0.5 eV": 123, "0.75 eV": 46, "1 eV": 25, "1.25 eV": 17, "1.5 eV": 13, "2 eV": 9.4, "3 eV": 7.0, "5 eV": 12}, "plasmonic_quality_−ε1/ε2_at_633_nm": 0.51, "colour_CIELAB": {"L*": 72, "a*": 8, "b*": 18, "C*": 19}, "sunlight_absorbed_by_an_opaque_piece_percent": 40, "daylight_through_a_10_nm_film_percent": 48, "width_of_hyperbolic_range_eV": 0.0, "absorption_of_a_small_sphere_in_water_um2_per_um3": {"400 to 700 nm": 23, "700 to 1350 nm": 6.6}, "mean_interband_ε2_from_800_to_2500_nm": 36}, "ground_state": {"method": "r²SCAN", "program": "dft", "energy_above_hull_meV_per_atom": 26, "magnetic_order": "none"}, "notes_on_the_results": {"notes": ["The free electrons' plasma energy is 4.25 eV (4.5 along a, 3.5 along b and 4.6 along c). The plasmon is given for light polarised along c, where the crystal conducts best. That polarisation's ε₁ first rises through zero at 2.40 eV, but with an ε₂ of 6.1 that is too damped to count as a plasmon. The lowest zero that is sharp, or has little loss, is the plasmon at 11.07 eV.", "Up to 8 eV, the mean ε₂ of the transitions between bands has a local peak of 20 at 4.4 eV. For light polarised along c, the ε₂ of the transitions between bands is already over 1 at 0.3 eV, the lowest energy that is looked at, so no onset is given. A clear window, in which it stays under 1 just above the plasmon, is looked for only where the plasmon lies under 5 eV.", "At 633 nm, depending on the polarisation, it reflects 56% along a, 54% along b and 57% along c, a contrast of 2 points by the unrounded values.", "Between 0.5 and 5 eV, a small sphere of it in water absorbs with its most prominent peak at 2.29 eV, where its cross-section for each volume is 32 μm² per μm³ and ε is −1.5 + 6.7i for the polarisation that absorbs most. By 5 eV that cross-section has risen further, to 45. The sphere's plasmon needs ε₁ near −3.5 and a small ε₂."]}, "run_times": {"this_property": ["r²SCAN single point with independent-particle optics (12 atoms, 320 k-points, 160-point k-mesh for the optics, 203 bands, k·p interpolation between the k-points): 2.2 min on 4 vCPUs (AMD EPYC)."]}}